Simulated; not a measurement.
{"title": "Selective deposition: a molecule's loss from a full layer of AcOH [acetic acid] on methylated amorphous SiO₂ (a model of SiOCH), with 2.8 Si–CH₃ and 1.4 OH per nm², by heat", "notation": "A star marks what is bound to the surface. Where an atom or a bond is called the face's, it may be the layer's.", "scope": "Only a few sorts of loss were searched, and “the by-product” is whatever leaves the layer. The molecule's going back as it came isn't among them. A step that takes a proton of the face's was tried only for a molecule with one nearby. No other isomer of what leaves was searched.", "series": [{"series": "Selective deposition: a molecule's loss from a layer of AcOH [acetic acid] on each surface, by heat", "what_changes": "the surface"}, {"series": "Selective deposition: a molecule's loss from a layer of each inhibitor on methylated amorphous SiO₂ (a model of SiOCH), with 2.8 Si–CH₃ and 1.4 OH per nm², by heat", "what_changes": "the inhibitor"}], "method": {"slab": "The slab was cut from a glass that the learned potential PET-MAD-S 1.6 quenched from the melt, and that r²SCAN+rVV10 relaxed to zero stress. Its lower part is held, and the cut bonds there are capped with H or OH. That potential chose which silanols to condense, and CH₃ then took the place of four of the six OH that were left. One OH lies in the open, and the other is sheltered, on a Si that also bears a CH₃. r²SCAN+rVV10 relaxed that, and found none of a learned potential's annealed forms lower. It carries a layer of C₂H₃O₂ from AcOH, held by O–Si bonds, in place of some of the face's OH (AcOH + OH* → C₂H₃O₂* + H₂O), with 1 in the cell, or 0.7 per nm². Learned potentials proposed that packing, and it's full by our own criterion. For each sort of loss up to three molecules were tried, from the half that the potential finds better held (or the nearest pairs, for a disulfide), and the easiest is given. A weaker one may go sooner, and the last ones later. For this record DFT relaxed all but the 34 held atoms of the slab's 114 (Si₂₉C₆H₂₂O₅₇), in a periodic cell of 12.05 by 12.04 Å at 91° (1.45 nm²) that is 27.5 Å high.", "dft": "Plane-wave PAW DFT, with a cutoff of 540 eV (around which the plane waves fade out), the Γ point alone, Gaussian smearing of 0.01 eV and a dipole correction. Each gas is one molecule in a box, at the same cutoff. Structures were converged on r²SCAN+rVV10's own forces, to 0.03 eV/Å unless a doubt says otherwise, by our optimiser, in which a learned potential only chooses the next point. Each energy is then a single point with a search for lower electronic states, magnetic ones included. The values in HSE06-D3(BJ), optB88-vdW, rev-vdW-DF2 and ωB97M-V are such single points on r²SCAN+rVV10's structures, and not those methods' own minima or saddles.", "search_for_reactions": "The sorts of reaction were chosen by rule, from the molecule's groups and the face's sites. Each was searched with the potential PET-MAD (PET-MAD-S 1.6, learned from r²SCAN without spin), with D3(BJ) added, from many conformers at a few sites of each kind, by climbing from half-made bonds and by driving them. DFT followed the likeliest paths of the likeliest sorts, going by their tops and by how firmly their products are held. A product is its own path's, and a lower one may lie at another site. No barrier was searched for between the layer and a path's own start. A lower path, or another reaction altogether, may exist.", "warnings": "The optimiser's points go through the program's interface for dynamics, which can warn of a trajectory's energy whenever the search jumps to an unrelated structure. A real change of electronic state at a given structure shows against its single point, and is then listed as a doubt.", "states": "All of these are r²SCAN+rVV10's, unless a key names another method. An atom's number is its place in the cell, and a bonded neighbour is any atom within about 1.3 times the sum of the covalent radii, which at a saddle can be a mere contact. Energies count from the surface before the step, with any arriving gas far away. An imaginary wavenumber is from DFT's curvature along a direction that the optimiser's model gave, so its size is a lower limit. A slab's gap and edges are those of the whole thin slab at its k-points, surface states and underside included, so they aren't the material's own. Where a molecule has no bound empty level, its LUMO is a state of its box. The dipole is the whole cell's, and is positive where its positive end is on top. Positions are those of the molecule and the atoms that hold it, with the vacuum along +z."}, "known_errors": ["This method's transition states missed our check against measurements: r²SCAN+rVV10 put 18 of 19, mostly of small molecules on silicon and metals, lower against the gas than experiments do, and was off by 0.38 eV on average (76% of their mean size, or 3.7 decades in a rate at 250 °C), and rev-vdW-DF2 by 0.30 eV (59%). A second check judged r²SCAN+rVV10's mean errors by pass marks that we fixed beforehand. Its measurements are mostly of small molecules, and its desorptions mostly of weakly bound ones, near 200 K. The 55 free-energy barriers to desorption from metals were 22% off, mostly too high, which passes, but is no better than guessing one value for all (rev-vdW-DF2 was 30% off, mostly too low, and misses). Without Au and Ag r²SCAN+rVV10's error is 32%, which would miss. The 31 on bare oxides and graphite were 18% off, which passes (rev-vdW-DF2 was 29% off, and misses). The 20 prefactors of desorption were 1.5 decades off, mostly too high, which only just passes, but is no better than guessing one value for all. The 16 free-energy barriers to a first reaction on metals were 26% off, mostly too low, which misses (rev-vdW-DF2 was 26% off, mostly too low, and misses). The 14 free-energy barriers to a layer's decomposition on metals were 51% off, mostly too high, which misses, and is no better than guessing one value for all (rev-vdW-DF2 was 50% off, and misses). The worst was four times too high, in a perfect layer that left its fragments no free site, and 3 more layers gave no value. The 10 chances that a precursor reacts at a collision were 4.2 decades off, too high in 8, which misses, and is no better than guessing one value for all (rev-vdW-DF2 was 4.0 decades off, too high in 8, and misses). About half of those references are our estimates from the dose that saturates a face, whereas the calculation is for its best site. The 12 chances that H₂ or CH₄ reacts at a collision with a metal were 1.6 decades off, too high in 12, which passes (rev-vdW-DF2 was 1.0 decades off, too high in 10, and passes). The 43 full layers' densities were 27% off, which misses. On metals the outcome was right for 42 of 43 molecules that react on heating, and 18 of 27 that leave whole, which misses. Another 5 of its slowest cases hadn't ended. No rate was checked for a precursor of Mo, Ru or Hf, on a native oxide, or for any precursor on a layer.", "Outside the rates, energies are electronic ones, extrapolated to no smearing, with no zero-point, thermal or entropy terms and no spin–orbit coupling. They hold for this slab and coverage, and the slab's size wasn't varied for this case.", "The layer is one small, perfect patch, and its neighbours' rearranging adds noise to every energy. A molecule beside a gap, a step or an earlier loss may go much sooner. One that has made further bonds to the face or to its neighbours, which this layer leaves out, may go much later.", "These are calculated steps on ideal slabs, and no forecast of whether or where a film grows, even where the methods agree. A rule that we built on such steps called 22 of 50 published cases of selective deposition rightly (44%), where always saying “no selectivity” gets 25.", "The SiOCH slab may not be in its lowest form. "], "doubts": ["This is one patch of 1.5 nm² of one glass, whose sites differ from each other and from other patches'. It has strained small rings, and hollows about 5 Å deep. Its methyls are all on top, where a real low-k film also has them inside, and often pores."], "reactions": [{"sort": "leaving with a proton of the face's", "equation": "C₂H₃O₂* + H* → AcOH", "reacting_bonds": {"where_the_path's_search_began": "with the proton of an OH bonded to one Si, for the first molecule that was tried", "bonds_to_form": ["H107–O110", "O106–Si71"], "bonds_to_break": ["O106–H107", "O110–Si71"]}, "outcome": "One saddle was found on the path. After that the atoms had to be dragged into the product's bonding, and fell out of it when they were let go, so the path's end is no minimum. The path's end lies 2.48 eV above the saddle. Another proposed path has a saddle 0.11 eV lower in r²SCAN+rVV10, but was passed over, as its product was poorer or its other stages higher or not found.", "doubts": ["Some of these results are doubtful; see the notes after them."], "notes": ["Where two minima follow each other on the path, the saddle between them wasn't located. They can differ in conformation or in bonding."], "states": [{"state": "the path's start", "is": "a minimum", "energy_eV": 0.08, "lengths_Å": {"H107–O110": 4.16, "O106–Si71": 3.77, "O106–H107": 0.97, "O110–Si71": 1.66}}, {"state": "the saddle", "is": "a saddle", "energy_eV": 0.88, "lengths_Å": {"H107–O110": 2.37, "O106–Si71": 3.66, "O106–H107": 0.96, "O110–Si71": 2.04}, "angles_deg": {"O106–H107–O110": 136, "Si71–O110–H107": 99, "H107–O106–Si71": 65, "O110–Si71–O106": 59}, "imaginary_wavenumber_per_cm": 164, "bonded_neighbours_Å": {"Si71": "O78 1.61, O65 1.63, O66 1.66, O111 1.85, O110 2.04, C109 2.33", "O106": "H107 0.96, Si72 1.64", "H107": "O106 0.96", "O110": "C109 1.26, Si71 2.04"}, "bader_charges_e": {"Si71": 3.33, "O106": -1.45, "H107": 0.61, "O110": -1.31}, "gap_eV": {"r²SCAN+rVV10": 5.52, "HSE06-D3(BJ)": 6.78}, "dipole_e_Å": 0.62, "other_bonds_since_the_reactants": "Si71–O111 formed"}, {"state": "intermediate 1", "is": "a minimum", "energy_eV": 0.01, "lengths_Å": {"H107–O110": 1.9, "O106–Si71": 3.65, "O106–H107": 0.97, "O110–Si71": 3.01}, "other_bonds_since_the_reactants": "Si71–O111 formed"}, {"state": "the path's end", "is": "no minimum, but the point to which the atoms were dragged", "energy_eV": 3.36, "lengths_Å": {"H107–O110": 0.99, "O106–Si71": 2.27, "O106–H107": 1.98, "O110–Si71": 3.3}, "other_bonds_since_the_reactants": "Si71–O111 and Si74–O106 formed"}, {"state": "the leaving gas", "is": "a molecule of C₂H₄O₂", "lengths_Å": {"H107–O110": 0.97}, "bonded_neighbours_Å": {"H107": "O110 0.97", "O110": "H107 0.97, C109 1.36"}, "bader_charges_e": {"H107": 0.59, "O110": -1.15}, "homo_lumo_gap_eV": {"r²SCAN+rVV10": 6.05, "HSE06-D3(BJ)": 7.23}}], "notes_on_the_results": {"doubts": ["The surface after the step isn't the equation's product, since O106–Si71 parted again as it relaxed."]}}], "rates": {"about": "Rates are by transition-state theory, from each named method's energies on r²SCAN+rVV10's structures, with a value for each temperature. The spread is the range of the methods' logarithms. rev-vdW-DF2 and optB88-vdW are close kin, so their agreement shows little. Gases are ideal, with their translation, rigid rotation, symmetry number and spin. Every site is taken to cover 0.2 nm², to match the calculated one, to ignore its neighbours and to trap each molecule that strikes it while it's empty. Desorption follows from that by detailed balance. “At once” marks a constant over kT/h, about 10¹³ s⁻¹, where this theory fails and no spread is given. A reaction's rate is how fast an unreacted site is converted for good, if that were its only reaction. A layer's group that leaves as a molecule counts as lost only once it's in the gas. Tunnelling, other conformers and a weakly bound molecule's free gliding are left out, so the spread isn't the whole error. These are single steps on an ideal face, and not rates of growth.", "celsius": [150, 250, 350, 450], "reactions": [{"equation": "C₂H₃O₂* + H* → AcOH", "note": "No path was found, so it has no rate."}]}, "run_times": ["r²SCAN+rVV10 relaxation, with the learned potential PET-MAD choosing the steps, 2 runs (106 to 114 atoms): 79 to 119 s each on 16 vCPUs (AMD EPYC).", "r²SCAN+rVV10 single point, with a search for lower electronic states, 6 runs (106 to 114 atoms): 55 to 90 s each on 16 vCPUs (AMD EPYC).", "search for the step's paths with the learned potential PET-MAD and D3(BJ) (114 atoms): 3,870 s on 32 vCPUs (AMD EPYC).", "r²SCAN+rVV10 search for saddles and their ends in the DFT code, with the learned potential PET-MAD choosing the steps (114 atoms): 1,395 s on 16 vCPUs (AMD EPYC).", "r²SCAN+rVV10 relaxation of a molecule in the DFT code, with the learned potential PET-MAD choosing the steps (8 atoms): 37 s on 8 vCPUs (AMD EPYC).", "r²SCAN+rVV10 single point of a molecule in the DFT code, with a search for lower electronic states (8 atoms): 30 s on 8 vCPUs (AMD EPYC).", "search for the lowest product with the learned potential PET-MAD and D3(BJ) (114 atoms): 315 s on 32 vCPUs (AMD EPYC).", "rev-vdW-DF2 single point of a molecule in the DFT code, with a search for lower electronic states (8 atoms): 57 s on 8 vCPUs (Intel Xeon).", "optB88-vdW single point of a molecule in the DFT code, with a search for lower electronic states (8 atoms): 57 s on 8 vCPUs (Intel Xeon).", "HSE06-D3(BJ) single point of a molecule in the DFT code, with a search for lower electronic states (8 atoms): 32 s on 8 vCPUs (AMD EPYC).", "ωB97M-V single point of a molecule in the DFT code, with a search for lower electronic states (8 atoms): 76 s on 8 vCPUs (AMD EPYC).", "rev-vdW-DF2 single point, with a search for lower electronic states (114 atoms): 50 s on 16 vCPUs (AMD EPYC).", "optB88-vdW single point, with a search for lower electronic states (114 atoms): 42 s on 16 vCPUs (AMD EPYC).", "HSE06-D3(BJ) single point, with a search for lower electronic states (114 atoms): 13 s on one H200.", "ωB97M-V single point, with a search for lower electronic states (114 atoms): 29 s on one H200.", "rev-vdW-DF2 single points on 2 structures in the DFT code, with a search for lower electronic states (114 atoms): 104 s on 16 vCPUs (AMD EPYC).", "optB88-vdW single points on 2 structures in the DFT code, with a search for lower electronic states (114 atoms): 97 s on 16 vCPUs (AMD EPYC).", "HSE06-D3(BJ) single points on 2 structures in the DFT code, with a search for lower electronic states (114 atoms): 25 s on one H200.", "ωB97M-V single points on 2 structures in the DFT code, with a search for lower electronic states (114 atoms): 62 s on one H200.", "r²SCAN+rVV10 force constants by finite differences in the DFT code, 2 runs (114 atoms): 605 to 610 s each on 16 vCPUs (AMD EPYC)."]}